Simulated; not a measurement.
{"formula": "SnP2N4", "space_group": "Cmm2", "property": "Bader charges", "method": {"name": "r²SCAN, with Bader's analysis of the density", "program": "our DFT code", "known_error": "In our tests on over 100 crystals, our DFT code's and VASP's mean charges of an element differed by 0.01 e in the median, and by about 0.3 e at most, in perchlorates, where our DFT code's match a calculation with all the electrons."}, "notes": ["Sites are numbered by element in the order of the structure's list, and are given only where an element's atoms differ by 0.05 e or more.", "A Bader charge is not an oxidation state: in a salt it's usually smaller, and in an alloy it also counts how the atoms share the space.", "Our own script averages the atoms' charges, and gives any maximum of the density on a bond between two like atoms of a non-metal or metalloid to those atoms.", "The values leave out spin–orbit coupling.", "The remaining notes are on the crystal's structure and ground state.", "The gap in r²SCAN is typically 20 to 30% too narrow, by our tests."], "values": {"mean_charges_e": {"Sn": 1.29, "P": 3.65, "N": -2.15}, "charges_of_unlike_sites_e": {"N1": -2.13, "N2": -2.19, "N3": -2.13, "N4": -2.14, "N5": -2.14, "N6": -2.12, "N7": -2.19, "N8": -2.14}, "mean_basin_volumes_Å3": {"Sn": 23.9, "P": 3.4, "N": 15.8}}, "structure": {"cell": {"a": 11.743, "b": 11.845, "c": 8.249}, "sites": [["Sn", "4d", 0.1478, 0, 0], ["Sn", "4e", 0, 0.1492, 0.2921], ["Sn", "4e", 0, 0.349, 0.7813], ["P", "4c", 0.25, 0.25, 0.3981], ["P", "4c", 0.25, 0.25, 0.8948], ["P", "8f", 0.124, 0.3778, 0.1465], ["P", "8f", 0.1284, 0.1237, 0.6404], ["N", "4d", 0.1421, 0, 0.7278], ["N", "4d", 0.3571, 0, 0.2188], ["N", "4e", 0, 0.1443, 0.5646], ["N", "4e", 0, 0.3536, 0.0592], ["N", "8f", 0.1364, 0.2158, 0.7915], ["N", "8f", 0.1377, 0.2791, 0.2833], ["N", "8f", 0.2168, 0.1399, 0.4991], ["N", "8f", 0.2179, 0.3633, 0.9974]], "relaxed_in": "r²SCAN", "starting_structure": "a calculated one from the Open Quantum Materials Database"}, "ground_state": {"method": "r²SCAN", "program": "our DFT code", "energy_above_hull_meV_per_atom": 0, "magnetic_order": "none"}, "run_times": {"this_property": ["Our DFT code, r²SCAN single point with Bader charges (42 atoms, 96 k-points): 43 s on 16 vCPUs (AMD EPYC)."]}}